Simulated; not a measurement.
{"formula": "La2TiZnSb2O2", "space_group": "P-4m2", "property": "magnetic ground state among collinear orders", "method": {"name": "r²SCAN", "program": "dft", "known_error": "On metals with no moment on V to Ni or in an f shell in our tests, it told rightly whether a magnet has a net moment or is an antiferromagnet in 4 of 7, gave moments to 7 of 18 that have no magnetic order, and made weak magnets' moments several times too large. Its competing phases and elements may have used any of our builds. Put on one zero, their energies agreed within 0.13 meV per atom in nine of ten, but about one magnetic run in fifty ended in another state."}, "notes": ["The moments are spins alone, and a site's is that within a sphere whose radius is about 0.4 of its atom's shortest bond.", "The values with spin–orbit coupling rest on a further run, with no atom moved and the spins started along c. All the others leave it out.", "r²SCAN can give a metal moments that are too large, or that the real one lacks, and can choose the wrong order."], "caution": "Some of these results are doubtful; see the notes after them.", "values": {"magnetic_order": "antiferromagnetic", "kind_of_order_is_decided_in_this_method": true, "net_moment_μB_per_formula_unit": 0.0, "site_moments_μB": {"Ti": [0.97, -0.97]}, "with_spin_orbit": {"sizes_of_spin_moments_μB": {"Ti": 0.99}}, "without_it_on_the_same_k_points": {"sizes_of_spin_moments_μB": {"Ti": 0.99}}, "list_of_orders": [{"order": "spins opposed in half of the Ti–Ti pairs at 4.20 Å and half at 9.85 Å", "energy_meV_per_magnetic_atom": -19.5}, {"order": "the ground state's order (spins opposed in half of the Ti–Ti pairs at 4.20 Å and none at 9.85 Å)", "energy_meV_per_magnetic_atom": -14.3}, {"order": "spins opposed in half of the Ti–Ti pairs at 4.20 Å and all at 9.85 Å", "energy_meV_per_magnetic_atom": -13.2}, {"order": "parallel spins", "energy_meV_per_magnetic_atom": 0}, {"order": "spins opposed in all of the Ti–Ti pairs at 4.20 Å and all at 9.85 Å (0.3 μB on Ti)", "energy_meV_per_magnetic_atom": 33}]}, "structure": {"cell": {"a": 4.209, "c": 9.801}, "sites": [["La", "2g", 0, 0.5, 0.3817], ["Ti", "1a", 0, 0, 0], ["Zn", "1b", 0.5, 0.5, 0], ["Sb", "2g", 0, 0.5, 0.819], ["O", "1c", 0.5, 0.5, 0.5], ["O", "1d", 0, 0, 0.5]], "relaxed_in": "r²SCAN", "starting_structure": "a calculated one from the Open Quantum Materials Database"}, "ground_state": {"method": "r²SCAN", "program": "dft", "energy_above_hull_meV_per_atom": 95}, "notes_on_the_results": {"notes": ["By their coarse meshes of k-points, the list's energies can be several meV off.", "Spins are opposed in half of the Ti–Ti pairs at 4.21 Å and in all at 5.95 Å. The spins form alternating (100) layers, 4.2 Å apart.", "This is the lowest state found from eight collinear starts. The list's distances and energies, per Ti, are from rougher runs with fewer k-points, on the structure relaxed from parallel spins. With the two compared states relaxed and with the full k-points, this state lies 15.5 meV per Ti below parallel spins. The order that is lowest in the list ends 0.1 meV per Ti above this one. The list leaves out further states, from +0.3 up.", "In its magnetic order, a distortion shifts atoms by up to 0.02 Å, which is averaged out in the structure that is given."]}}